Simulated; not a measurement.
{"formula": "BaF2", "space_group": "Fm-3m", "property": "effective masses", "method": {"name": "r²SCAN without spin–orbit coupling or phonons, as the bare bands' conductivity masses, averaged over each edge's carriers at 300 K", "program": "The DFT code and BoltzTraP2 26.3.1"}, "notes": ["The distance to the next band is the least at one k-point, among the states within 0.1 eV of the edge.", "Coordinates of k are in the reciprocal axes of the conventional cell.", "The remaining notes are on the crystal's structure and ground state.", "The gap of a halide in r²SCAN is typically 25 to 35% too narrow, by our tests."], "caution": "Some of these results are doubtful; see the notes after them.", "values": {"electron_mass_mₑ": 0.51, "electron_density_of_states_mass_mₑ": 0.51, "effective_density_of_conduction_states_at_300_K_per_cm3": 9.1e+18, "conduction_bottom_at": "Γ", "distance_to_the_next_conduction_band_eV": 2.43, "hole_mass_mₑ": 4.9, "hole_density_of_states_mass_mₑ": 25, "effective_density_of_valence_states_at_300_K_per_cm3": 3.1e+21, "valence_top_at": "near k = (0.46, 0.46, 0)", "distance_to_the_next_valence_band_eV": 0.0}, "structure": {"cell": {"a": 6.195}, "sites": [["Ba", "4a", 0, 0, 0], ["F", "8c", 0.25, 0.25, 0.25]], "relaxed_in": "r²SCAN", "starting_structure": "a measured one from the Crystallography Open Database"}, "ground_state": {"method": "r²SCAN", "program": "dft", "energy_above_hull_meV_per_atom": 0, "magnetic_order": "none"}, "notes_on_the_results": {"on_the_method": {"known_error": "We have no test on bands as narrow as its holes', whose masses depend strongly on the functional, and whose real carriers often hop as small polarons, while in our tests the electrons' masses of 12 semiconductors were 8% off HSE06's."}}, "run_times": {"this_property": ["r²SCAN single point with band energies, 6 runs (3 atoms, 6×6×6 k-mesh): from 2 s (bands at 45 k-points) to 7 s (bands at 320 k-points) on 4 vCPUs (Intel Xeon), summing to 24 s.", "BoltzTraP2, band interpolation and Boltzmann transport (3 atoms, 6 bands, 493 irreducible k-points): 13 s on 4 vCPUs (AMD EPYC).", "Together these used 2.5 vCPU-minutes."]}}